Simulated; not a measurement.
{"formula": "MnSnGeO5", "space_group": "C2/c", "property": "lattice thermal conductivity", "of": {"temperature_K": 300}, "method": {"name": "harmonic phonons by finite displacements in r²SCAN+U", "program": "Our DFT code for the forces and phonopy 4.13 for the interpolation, with our own scripts for the force constants and sums", "known_error": "In our tests of r²SCAN, 11 of 136 crystals with a measured structure had an imaginary mode, and in 7 crystals whose lowest mode was at 20i to 73i cm⁻¹, VASP's lay within 9 cm⁻¹ of it."}, "notes": ["The values leave out spin–orbit coupling.", "The remaining notes are on the crystal's structure and ground state.", "In our tests on oxides of divalent Mn or Ni, the gap in r²SCAN with a U was mostly too narrow, by up to 1.8 eV.", "r²SCAN+U can choose the wrong magnetic order, or give one to a crystal that really has none."], "caution": "Some of these results are doubtful; see the notes after them.", "values": {"conductivity_W_per_m_K": null}, "structure": {"cell": {"a": 6.681, "b": 8.808, "c": 7.299, "beta": 113.77}, "sites": [["Mn", "4e", 0, 0.3312, 0.25], ["Sn", "4a", 0, 0, 0], ["Ge", "4e", 0, 0.6767, 0.25], ["O", "4e", 0, 0.0967, 0.25], ["O", "8f", 0.126, 0.2077, 0.6322], ["O", "8f", 0.1737, 0.4527, 0.9232]], "relaxed_in": "r²SCAN+U (U = 1.7 eV on Mn)", "starting_structure": "a calculated one from the Alexandria database"}, "ground_state": {"method": "r²SCAN+U", "program": "our DFT code", "energy_above_hull_meV_per_atom": 44, "magnetic_order": "antiferromagnetic"}, "notes_on_the_results": {"notes": ["No conductivity was calculated, since the Boltzmann equation needs every phonon to be real.", "There are imaginary modes at 4 of the 6 wavevectors that were calculated. The lowest calculated mode is 86i cm⁻¹ at Γ. It has 73% of its kinetic energy on O and 23% on Mn. O moves furthest. So the crystal would distort at 0 K, unless zero-point motion prevents it. Heat can make such a structure stable, which harmonic phonons can't show."]}, "run_times": {"this_property": ["Our DFT code, r²SCAN+U single point, 123 runs (spin-polarised): from 17 s (16 atoms, 128 k-points) to 91 s (32 atoms, 64 k-points) on 16 vCPUs, summing to 78 min.", "Our DFT code, PBEsol+U single point (16 atoms, 48 k-points, spin-polarised): 16 s on 4 vCPUs (AMD EPYC).", "Our DFT code, PBEsol+U single point (16 atoms, 245 k-points, spin-polarised): 20 s on 16 vCPUs (AMD EPYC).", "Our DFT code, PBEsol+U relaxation (16 atoms, 48 k-points, spin-polarised, 5 steps): 14 s on 16 vCPUs (AMD EPYC).", "Our DFT code, PBEsol+U single point with band energies, 3 runs (16 atoms, 245 k-points, spin-polarised): from 18 s (bands at 20 k-points) to 27 s (bands at 108 k-points) on 16 vCPUs (AMD EPYC), summing to 68 s.", "Our DFT code, PBEsol+U DFPT permittivity and Born charges with their ground state (16 atoms, 84 k-points, further k-points of its own for the field's response, spin-polarised): 71 s on 16 vCPUs (AMD EPYC).", "phonopy, phonon spectrum and thermal properties from given force constants (16 atoms): 5 s on 4 vCPUs (AMD EPYC).", "phonopy, phonon density of states from given force constants (16 atoms): 3 s on 4 vCPUs (AMD EPYC).", "Together these used 22 vCPU-hours."]}}